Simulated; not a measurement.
{"formula": "Y2Au3Zn2", "space_group": "Cmcm", "property": "optical response and colour of a metal", "method": {"name": "r²SCAN", "program": "dft", "known_error": "In our tests on 21 metals, its reflectance near 633 nm missed the measured one by 4 percentage points in the median, but by 19 to 28 in copper, TiN and AuAl₂, and in an earlier test by 38 in VN."}, "notes": ["The spectrum is that of independent particles, without local fields or spin–orbit coupling. The free electrons' damping isn't calculated, but taken as 0.1 eV. The transitions between bands are smeared by 0.1 eV, and their lifetimes, which would smooth peaks and dips, are left out.", "A reflectance is a flat surface's at normal incidence, and the colour is that of its mirror reflection in daylight. They and ε are means over polarisations. The film is free-standing and has that mean ε, and the sunlight is AM1.5G. The sphere is far smaller than the wavelength, and a value for a range is a mean over photon energy.", "r²SCAN puts the filled d bands of Au too high, so any transitions from them begin too low, in a true metal by some tenths of an eV.", "The lowest plasmon is taken as the first energy at which ε₁ rises through zero with an ε₂ under 2, or under 5 if that zero is sharp. The strongest peak of energy loss can lie far higher. Over 8 eV ε₁ often grazes zero, so the plasmon can be many eV wide, and another zero could have counted. Its energy hasn't been tested against measurement."], "values": {"unscreened_plasma_energy_of_free_electrons_eV": 3.87, "least_unscreened_plasma_energy_over_polarisations_eV": 2.59, "polarisation_of_plasmon_and_onset": "along a", "lowest_plasmon_eV": 12.41, "interband_onset_eV": null, "reflectance_percent": {"450 nm": 53, "550 nm": 62, "633 nm": 69, "650 nm": 70}, "permittivity_at_633_nm": {"ε1": -12, "ε2": 13}, "interband_ε2": {"0.5 eV": 100, "0.75 eV": 65, "1 eV": 50, "1.25 eV": 39, "1.5 eV": 25, "2 eV": 12, "3 eV": 8.3, "5 eV": 6.2}, "plasmonic_quality_−ε1/ε2_at_633_nm": 0.91, "colour_CIELAB": {"L*": 83, "a*": 4, "b*": 9, "C*": 9}, "sunlight_absorbed_by_an_opaque_piece_percent": 32, "daylight_through_a_10_nm_film_percent": 35, "width_of_hyperbolic_range_eV": 0.0, "absorption_of_a_small_sphere_in_water_um2_per_um3": {"400 to 700 nm": 24, "700 to 1350 nm": 3.7}, "mean_interband_ε2_from_800_to_2500_nm": 53}, "structure": {"cell": {"a": 4.028, "b": 19.229, "c": 7.444}, "sites": [["Y", "4c", 0, 0.058, 0.25], ["Y", "4c", 0, 0.8465, 0.25], ["Au", "4c", 0, 0.2277, 0.25], ["Au", "8f", 0, 0.4346, 0.0599], ["Zn", "8f", 0, 0.3077, 0.555]], "relaxed_in": "r²SCAN", "starting_structure": "a calculated one from the Alexandria database"}, "ground_state": {"method": "r²SCAN", "program": "dft", "energy_above_hull_meV_per_atom": 42, "magnetic_order": "none"}, "notes_on_the_results": {"notes": ["The free electrons' plasma energy is 3.87 eV (5.3 along a, 2.6 along b and 3.2 along c). The plasmon is given for light polarised along a, where the crystal conducts best. That polarisation's ε₁ first rises through zero at 3.97 eV, but with an ε₂ of 5.0 that is too damped to count as a plasmon. With such a loss a zero counts only if its width is under a fifth of its energy, and this one's width is more than that energy. The lowest zero that is sharp, or has little loss, is the plasmon at 12.41 eV.", "Up to 8 eV, the mean ε₂ of the transitions between bands has a local peak of 7.3 at 4.4 eV. For light polarised along a, the ε₂ of the transitions between bands is already over 1 at 0.3 eV, the lowest energy that is looked at, so no onset is given. A clear window, in which it stays under 1 just above the plasmon, is looked for only where the plasmon lies under 5 eV.", "At 633 nm, by axis, ε is −13 + 12i along a, −15 + 14i along b and −8.3 + 15i along c. Depending on the polarisation, it reflects 73% along a, 73% along b and 62% along c, a contrast of 11 points.", "Between 0.5 and 5 eV, a small sphere of it in water absorbs with its most prominent peak at 3.48 eV, where its cross-section for each volume is 63 μm² per μm³ and ε is −1.7 + 4.5i for the polarisation that absorbs most. The sphere's plasmon needs ε₁ near −3.5 and a small ε₂.", "From 4.30 eV to 5.64 eV, ε₁ is negative for one polarisation and positive for another, and that is the widest of several such stretches. But to count as hyperbolic it has to be larger in size than ε₂ in both, and no such range is 0.05 eV wide. Within that stretch it comes nearest at 4.60 eV, where ε is 1.1 + 6.3i along a, −0.33 + 7.0i along b and −1.5 + 8.5i along c."]}, "run_times": {"this_property": ["r²SCAN single point with independent-particle optics (14 atoms, 240 k-points, 120-point k-mesh for the optics, 209 bands, k·p interpolation between the k-points): 4.4 min on 4 vCPUs (Intel Xeon)."]}}